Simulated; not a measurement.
{"formula": "BaSm2ZnO5", "space_group": "Pnma", "property": "electric field gradients and quadrupole couplings", "method": {"name": "r²SCAN", "program": "our DFT code", "known_error": "In our tests on 74 crystals, 83 quadrupole couplings of various elements lay typically 10% from the measured ones, and within 25% four times in five, though small ones can be far off."}, "notes": ["The gradients are for atoms at rest. Vzz is the tensor's principal value of largest size. A coupling is the size of eQVzz/h, for the isotope's tabulated quadrupole moment Q (Stone, IAEA, INDC(NDS)-0833, 2021). A site's number counts its element's sites in the structure's order.", "Any hyperfine field from the 4f moments of Sm is left out.", "The remaining notes are on the crystal's structure and ground state.", "Sm is calculated as trivalent, with its 4f electrons held in the core, so their moment and levels are left out. Its PAW file is pslibrary's, regenerated with an added f projector that was set by agreement with VASP.", "Sm's empty 4f level may really lie below the conduction band, and narrow the gap.", "The gap in r²SCAN is usually too narrow, unless a real 4f level lies inside it."], "caution": "Some of these results are doubtful; see the notes after them.", "values": {"sites": {"Ba": {"Vzz_1e21_V_per_m2": 11.8, "asymmetry": 0.19, "isotope": "137Ba", "quadrupole_coupling_size_MHz": 67.5, "highest_NQR_line_MHz": 33.9}, "Sm1": {"Vzz_1e21_V_per_m2": null}, "Sm2": {"Vzz_1e21_V_per_m2": null}, "Zn": {"Vzz_1e21_V_per_m2": 3.76, "asymmetry": 0.13, "Vzz_axis": "at 32° to its shortest bond (to O)", "isotope": "67Zn", "quadrupole_coupling_size_MHz": 11.1, "highest_NQR_line_MHz": 3.32}, "O1": {"Vzz_1e21_V_per_m2": 3.6, "asymmetry": 0.09, "isotope": "17O", "quadrupole_coupling_size_MHz": 2.23, "highest_NQR_line_MHz": 0.667}, "O2": {"Vzz_1e21_V_per_m2": 2.62, "asymmetry": 0.64, "isotope": "17O", "quadrupole_coupling_size_MHz": 1.62, "highest_NQR_line_MHz": 0.455}, "O3": {"Vzz_1e21_V_per_m2": -2.25, "asymmetry": 0.93, "isotope": "17O", "quadrupole_coupling_size_MHz": 1.39, "highest_NQR_line_MHz": 0.373}}}, "structure": {"cell": {"a": 12.556, "b": 5.808, "c": 7.204}, "sites": [["Ba", "4c", 0.0988, 0.25, 0.0764], ["Sm", "4c", 0.2074, 0.25, 0.6186], ["Sm", "4c", 0.4251, 0.25, 0.8989], ["Zn", "4c", 0.3498, 0.25, 0.3089], ["O", "4c", 0.4011, 0.25, 0.5676], ["O", "8d", 0.0654, 0.5065, 0.6691], ["O", "8d", 0.2247, 0.0048, 0.3532]], "relaxed_in": "r²SCAN", "starting_structure": "a measured one from the Crystallography Open Database"}, "ground_state": {"method": "r²SCAN", "program": "our DFT code", "energy_above_hull_meV_per_atom": 0, "magnetic_order_without_4f_moments": "none"}, "notes_on_the_results": {"notes": ["In 10²¹ V/m², Vzz comes out as +3.63 (asymmetry 0.63) at Sm1 and −1.74 (asymmetry 0.17) at Sm2. That isn't given as a value, since the 4f electrons are frozen as a round shell, which leaves out their own gradient.", "Among the atoms of Zn, Vzz lies along 2 different directions.", "Where the asymmetry is near 1, Vzz's sign and axis say little."]}, "run_times": {"this_property": ["Our DFT code, r²SCAN single point with electric field gradients (36 atoms, 105 k-points): 19 s on 16 vCPUs (AMD EPYC)."]}}